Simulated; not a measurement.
{"material": "amorphous Hf₅₁Ti₃₉Zr₁₀ oxide", "family": "amorphous high-κ oxides", "design": {"base": "Hf", "second": "Zr", "second_percent": 10, "third": "Ti", "third_percent": 39, "fourth": null, "fourth_percent": 0, "nitrogen": 0}, "nominal_atomic_percent": {"Hf": 17.0, "O": 66.67, "Ti": 13.0, "Zr": 3.33}, "method": "One cell of this glass, which learned potentials quenched from the melt and DFT then relaxed. One cell's values scatter about the glass's. Springs kept the hot anions from pairing. So fast a quench leaves more disorder than a real glass has, and the composition may really crystallise or unmix. VASP then calculated the cells in r²SCAN+rVV10 at one k-point, without spin. A cell counts as relaxed if no force is over 0.15 eV/Å. A learned potential proposes how the ions follow a strain or a field, and directions in which it slides are pinned. That can leave one cell's modulus a fifth too high. The moduli are Voigt's averages, an upper bound. Neighbours are counted within 1.32 times the cation's usual distance to its three nearest anions, and their means are over the cations. The mean bond length averages each kind of bond's median. The formation energy is from the elements' crystals and molecules, whose runs had their own cutoff and k-meshes, with no correction. The electrons' responses are plain r²SCAN's. The spectrum is of independent electrons on a finer mesh, with the empty bands raised by HSE06's shift. Tauc's line is fitted where α is 30,000 to 200,000 per cm, and no gap is given where it ends well below the cells' lowest transitions. The index is at 633 nm, from ε∞ in a finite field, with that spectrum's dispersion.", "check_against_measurements": {"summary": "Against measurements on dense films and bulk glasses of oxides and oxynitrides, this method's mean error, and its root-mean-square error in a change, were: density 1% low and 5% (45 cases); Young's modulus 18% low and 21% (29 cases); index 1% high and 3% (34 cases); dielectric constant κ 3% low and 37% (76 cases); Tauc gap 13% low and 23% (31 cases, and 1 with no value). Over amorphous materials of all sorts, they were 1% high and 2% for 50 bond lengths, and 1% high and 13% for 53 coordination numbers. No formation energy or thermal conductivity was compared.", "properties": {"density": {"bar": "met", "least_change_taken_as_resolved": "12%"}, "Young's modulus": {"bar": "missed, with an error in a change of 21% (23% among films), against a bar of 11% and 64% for predicting no change", "least_change_taken_as_resolved": "26%"}, "refractive index": {"bar": "missed, with an error in a change of 4.1% among films, against a bar of 3.5% and 19% for predicting no change", "least_change_taken_as_resolved": "7%"}, "dielectric constant κ": {"bar": "missed, with an error in a change of 37% (45% among films), against a bar of 15% and 90% for predicting no change", "least_change_taken_as_resolved": "57%"}, "Tauc gap": {"bar": "missed, with an error in a change of 23%, against a bar of 9% and 39% for predicting no change", "least_change_taken_as_resolved": "26%"}, "mean bond length": {"bar": "missed, with an error in a change of 2.7% among films, against a bar of 2% and 22% for predicting no change", "least_change_taken_as_resolved": "4%"}, "mean coordination number": {"bar": "missed, with an error in a change of 13% (15% among films), against a bar of 10% and 69% for predicting no change", "least_change_taken_as_resolved": "17%"}}}, "atoms_in_the_cell": {"Hf": 17, "O": 68, "Ti": 13, "Zr": 4}, "density_g_per_cm3": 6.926, "youngs_modulus_gpa": 138.577, "mean_coordination": 6.147, "mean_bond_length_angstrom": 2.055, "formation_energy_ev_per_atom": -3.553, "bulk_modulus_gpa": 116.368, "shear_modulus_gpa": 53.236, "failures": [], "structure_from_the_learned_potential": {"cubic_cell_side_angstrom": 10.729, "positions_angstrom": {"Hf": [[8.5, 6.736, 8.361], [6.78, 6.541, 5.726], [4.947, 3.023, 5.442], [3.983, 9.069, 5.64], [9.118, 8.982, 0.473], [8.979, 9.286, 6.173], [1.161, 8.29, 7.138], [2.425, 4.701, 2.543], [5.43, 0.953, 3.021], [3.14, 5.91, 5.484], [0.772, 2.999, 0.24], [3.606, 3.649, 8.606], [5.445, 5.148, 3.036], [3.923, 8.195, 2.203], [5.623, 3.212, 0.712], [8.345, 1.875, 6.189], [1.208, 7.442, 0.528]], "O": [[3.162, 8.354, 7.65], [3.316, 5.731, 8.946], [5.085, 6.749, 1.253], [9.351, 10.268, 9.55], [3.603, 6.48, 3.355], [9.089, 5.697, 3.253], [3.146, 8.174, 0.219], [5.736, 2.904, 2.895], [10.002, 4.063, 0.892], [5.351, 8.056, 9.269], [6.358, 6.827, 3.672], [4.895, 2.229, 7.432], [3.739, 2.598, 10.461], [4.992, 9.211, 3.828], [0.9, 4.85, 4.087], [5.411, 4.118, 9.513], [4.124, 4.373, 1.582], [7.688, 7.614, 1.405], [5.275, 9.97, 7.11], [3.476, 0.23, 2.07], [0.401, 9.387, 0.342], [1.245, 1.91, 4.847], [9.959, 7.069, 0.504], [0.526, 0.136, 2.992], [9.121, 0.3, 4.859], [7.442, 2.786, 10.438], [10.156, 1.79, 10.083], [10.442, 7.538, 4.862], [6.086, 4.702, 5.024], [7.783, 8.353, 4.905], [1.444, 6.055, 6.793], [6.84, 4.737, 1.593], [7.884, 10.633, 7.117], [1.352, 7.354, 9.178], [2.492, 1.881, 7.966], [1.567, 3.878, 9.305], [3.726, 4.363, 6.694], [3.917, 1.541, 4.329], [5.437, 1.222, 0.987], [9.348, 9.16, 2.687], [6.873, 5.587, 7.682], [1.593, 5.519, 0.945], [1.123, 10.145, 8.31], [7.368, 8.091, 7.216], [7.948, 5.515, 9.965], [6.557, 1.85, 5.212], [10.104, 1.521, 7.214], [9.606, 2.161, 2.846], [3.936, 10.655, 9.487], [1.582, 2.862, 2.274], [6.829, 0.185, 9.475], [7.749, 2.935, 7.739], [8.733, 6.006, 6.124], [7.196, 0.016, 3.185], [4.733, 7.089, 5.931], [1.788, 8.061, 2.396], [9.573, 3.434, 5.195], [1.693, 1.064, 0.126], [10.14, 5.511, 8.563], [9.916, 8.123, 7.61], [0.379, 9.776, 5.884], [8.507, 0.248, 1.066], [5.641, 9.177, 1.33], [3.668, 4.275, 4.221], [7.783, 8.26, 9.731], [3.005, 10.668, 6.448], [2.54, 9.992, 4.176], [2.279, 7.893, 5.317]], "Ti": [[3.586, 7.517, 9.185], [4.031, 0.642, 7.796], [2.261, 0.863, 3.417], [0.387, 0.055, 9.828], [6.16, 7.824, 0.248], [1.145, 5.558, 8.549], [7.125, 4.16, 8.892], [0.059, 3.039, 3.951], [8.282, 1.123, 10.216], [6.703, 9.589, 8.262], [3.605, 0.862, 0.242], [9.944, 5.772, 4.778], [9.17, 0.412, 3.016]], "Zr": [[1.117, 0.974, 6.738], [0.734, 8.978, 3.848], [8.716, 5.471, 1.217], [7.121, 8.683, 3.086]]}}, "structure_relaxed_by_dft": {"cubic_cell_side_angstrom": 10.7, "positions_angstrom": {"Hf": [[8.479, 6.724, 8.345], [6.743, 6.539, 5.723], [4.913, 3.036, 5.408], [3.967, 9.045, 5.629], [9.1, 8.964, 0.461], [8.956, 9.287, 6.172], [1.146, 8.247, 7.124], [2.425, 4.729, 2.518], [5.463, 0.959, 3.098], [3.09, 5.889, 5.454], [0.787, 3.005, 0.259], [3.609, 3.643, 8.581], [5.423, 5.15, 3.032], [3.894, 8.241, 2.198], [5.607, 3.194, 0.733], [8.308, 1.863, 6.147], [1.205, 7.424, 0.518]], "O": [[3.15, 8.333, 7.622], [3.331, 5.713, 8.914], [5.059, 6.76, 1.289], [9.329, 10.247, 9.514], [3.58, 6.481, 3.344], [9.074, 5.687, 3.262], [3.138, 8.159, 0.216], [5.705, 2.928, 2.915], [9.972, 4.057, 0.906], [5.335, 8.058, 9.242], [6.346, 6.814, 3.676], [4.894, 2.231, 7.402], [3.771, 2.56, 10.416], [5.011, 9.217, 3.826], [0.938, 4.863, 4.101], [5.4, 4.111, 9.496], [4.111, 4.383, 1.552], [7.672, 7.599, 1.404], [5.251, 9.94, 7.072], [3.456, 0.115, 2.049], [0.41, 9.363, 0.333], [1.225, 1.893, 4.824], [9.927, 7.05, 0.469], [0.535, 0.128, 2.977], [9.088, 0.296, 4.843], [7.42, 2.776, 10.412], [10.143, 1.8, 10.065], [10.409, 7.508, 4.891], [6.076, 4.691, 5.03], [7.778, 8.331, 4.91], [1.421, 6.028, 6.785], [6.813, 4.736, 1.588], [7.83, 10.628, 7.098], [1.35, 7.324, 9.147], [2.483, 1.881, 7.928], [1.585, 3.852, 9.282], [3.687, 4.337, 6.658], [3.869, 1.541, 4.302], [5.418, 1.212, 1.055], [9.354, 9.118, 2.68], [6.837, 5.593, 7.682], [1.579, 5.481, 0.884], [1.119, 10.112, 8.287], [7.341, 8.084, 7.206], [7.925, 5.501, 9.94], [6.494, 1.778, 5.137], [10.043, 1.488, 7.181], [9.601, 2.157, 2.843], [3.94, 10.609, 9.452], [1.594, 2.872, 2.263], [6.813, 0.19, 9.461], [7.686, 2.934, 7.676], [8.698, 5.991, 6.134], [7.213, 0.004, 3.154], [4.7, 7.061, 5.907], [1.77, 8.019, 2.385], [9.551, 3.443, 5.182], [1.713, 1.072, 0.125], [10.096, 5.457, 8.53], [9.881, 8.105, 7.606], [0.377, 9.75, 5.869], [8.52, 0.254, 1.061], [5.625, 9.168, 1.299], [3.665, 4.268, 4.186], [7.761, 8.245, 9.705], [2.984, 10.639, 6.427], [2.548, 9.93, 4.156], [2.251, 7.866, 5.307]], "Ti": [[3.582, 7.498, 9.154], [4.027, 0.649, 7.765], [2.27, 0.826, 3.378], [0.403, 0.069, 9.802], [6.136, 7.798, 0.256], [1.123, 5.521, 8.539], [7.099, 4.152, 8.865], [0.081, 3.045, 3.941], [8.274, 1.132, 10.184], [6.669, 9.562, 8.249], [3.629, 0.826, 0.25], [9.913, 5.74, 4.799], [9.168, 0.402, 2.991]], "Zr": [[1.11, 0.964, 6.713], [0.724, 8.927, 3.85], [8.684, 5.467, 1.22], [7.111, 8.647, 3.096]]}}, "run_times": ["melt and quench on the learned potential PET-MAD-S 1.6 (with VASP's single points, to correct its pressure), 6 runs (99 to 102 atoms): 3,939 to 11,639 s each on 4 vCPUs (AMD EPYC, Intel Xeon).", "r²SCAN+rVV10 relaxation in VASP, 6 runs (99 to 102 atoms): 440 to 8,438 s each on 16 vCPUs (AMD EPYC, Intel Xeon).", "r²SCAN response to a field in VASP, 4 runs (99 to 102 atoms): 894 to 2,220 s each on 16 vCPUs (AMD EPYC, Intel Xeon).", "r²SCAN+rVV10 force constants in VASP, 4 runs (99 to 102 atoms): 765 to 1,383 s each on 16 vCPUs (AMD EPYC).", "r²SCAN+rVV10 elastic constants in VASP, 6 runs (99 to 102 atoms): 1,147 to 3,024 s each on 16 vCPUs (AMD EPYC, Intel Xeon).", "HSE06 levels in VASP, 4 runs (99 to 102 atoms): 258 to 375 s each on 16 vCPUs (AMD EPYC, Intel Xeon).", "r²SCAN optical spectrum in VASP, 4 runs (99 to 102 atoms): 631 to 1,070 s each on 16 vCPUs (AMD EPYC, Intel Xeon)."]}